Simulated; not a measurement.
{"material": "amorphous Sn₆₀Zn₄₀ oxide", "family": "amorphous oxide semiconductors", "design": {"base": "Sn", "second": "Zn", "second_percent": 40, "third": null, "third_percent": 0, "fourth": null, "fourth_percent": 0}, "nominal_atomic_percent": {"O": 61.54, "Sn": 23.08, "Zn": 15.38}, "method": "One cell of this glass, which learned potentials quenched from the melt and DFT then relaxed. One cell's values scatter about the glass's. Springs kept the hot anions from pairing. So fast a quench leaves more disorder than a real glass has, and the composition may really crystallise or unmix. VASP then calculated the cells in r²SCAN+rVV10 at one k-point, without spin. A cell counts as relaxed if no force is over 0.15 eV/Å. A learned potential proposes how the ions follow a strain or a field, and directions in which it slides are pinned. That can leave one cell's modulus a fifth too high. The moduli are Voigt's averages, an upper bound. Neighbours are counted within 1.32 times the cation's usual distance to its three nearest anions, and their means are over the cations. The mean bond length averages each kind of bond's median. The formation energy is from the elements' crystals and molecules, whose runs had their own cutoff and k-meshes, with no correction. The electrons' responses are plain r²SCAN's. ε∞ is from our DFT code, by perturbation theory on a 3×3×3 mesh, with the cells as VASP had relaxed them. The ions' part of κ is VASP's, with Born charges from a finite field at one k-point. The spectrum is VASP's, of independent electrons on a 3×3×3 mesh, with the empty bands raised by HSE06's shift. Tauc's line is fitted where α is 30,000 to 200,000 per cm, and no gap is given where it ends well below the cells' lowest transitions. The index is at 633 nm, from our DFT code's ε∞, with that spectrum's dispersion.", "check_against_measurements": {"summary": "Against measurements on dense films and bulk glasses of oxides and oxynitrides, this method's mean error, and its root-mean-square error in a change, were: density 1% low and 5% (45 cases); Young's modulus 18% low and 21% (29 cases); index 1% high and 3% (34 cases); dielectric constant κ 3% low and 37% (76 cases); Tauc gap 13% low and 23% (31 cases, and 1 with no value). Over amorphous materials of all sorts, they were 1% high and 2% for 50 bond lengths, and 1% high and 13% for 53 coordination numbers. No formation energy or thermal conductivity was compared. Those cases had ε∞ from VASP's finite field at one k-point, so the index and κ with our DFT code's ε∞ haven't been compared with measurements.", "properties": {"density": {"bar": "met", "least_change_taken_as_resolved": "12%"}, "Young's modulus": {"bar": "missed, with an error in a change of 21% (23% among films), against a bar of 11% and 64% for predicting no change", "least_change_taken_as_resolved": "26%"}, "refractive index": {"bar": "missed, with an error in a change of 4.1% among films, against a bar of 3.5% and 19% for predicting no change", "least_change_taken_as_resolved": "7%"}, "dielectric constant κ": {"bar": "missed, with an error in a change of 37% (45% among films), against a bar of 15% and 90% for predicting no change", "least_change_taken_as_resolved": "57%"}, "mean bond length": {"bar": "missed, with an error in a change of 2.7% among films, against a bar of 2% and 22% for predicting no change", "least_change_taken_as_resolved": "4%"}, "mean coordination number": {"bar": "missed, with an error in a change of 13% (15% among films), against a bar of 10% and 69% for predicting no change", "least_change_taken_as_resolved": "17%"}}}, "atoms_in_the_cell": {"O": 61, "Sn": 23, "Zn": 15}, "density_g_per_cm3": 6.493, "youngs_modulus_gpa": 122.516, "mean_coordination": 5.395, "mean_bond_length_angstrom": 2.058, "formation_energy_ev_per_atom": -1.715, "static_dielectric_constant": 18.563, "refractive_index": 2.14, "bulk_modulus_gpa": 120.674, "shear_modulus_gpa": 46.031, "electronic_dielectric_constant": 4.359, "hse06_gap_between_levels_at_gamma_ev": 2.482, "failures": [], "structure_from_the_learned_potential": {"cubic_cell_side_angstrom": 10.644, "positions_angstrom": {"O": [[4.192, 10.551, 3.408], [4.107, 3.511, 8.948], [2.768, 5.199, 2.797], [6.886, 10.222, 9.593], [9.559, 0.627, 1.528], [1.337, 7.169, 7.66], [3.51, 6.198, 8.79], [0.747, 2.962, 0.206], [8.834, 5.773, 10.582], [8.436, 8.069, 8.531], [5.55, 8.047, 1.788], [6.727, 2.25, 8.242], [0.945, 5.97, 10.641], [7.235, 1.323, 3.239], [8.506, 10.305, 6.942], [5.307, 5.152, 1.158], [9.958, 1.186, 4.068], [9.646, 0.176, 9.433], [3.494, 2.471, 1.188], [5.889, 1.953, 0.376], [10.33, 6.166, 2.572], [3.058, 7.614, 0.815], [8.99, 9.09, 3.687], [0.85, 4.218, 8.165], [3.406, 8.865, 9.013], [4.167, 10.486, 0.708], [1.236, 6.789, 5.041], [5.945, 9.039, 7.085], [1.593, 0.462, 2.12], [8.292, 3.342, 0.983], [2.248, 1.316, 9.099], [9.046, 5.379, 7.897], [0.04, 3.326, 2.786], [5.86, 6.085, 7.195], [6.785, 10.189, 1.595], [10.078, 8.37, 6.334], [6.048, 0.724, 5.787], [6.603, 4.663, 9.364], [8.255, 6.579, 5.403], [3.065, 1.231, 6.363], [7.991, 3.774, 3.708], [4.985, 5.724, 4.111], [8.592, 8.452, 0.962], [0.368, 8.523, 9.903], [9.391, 2.933, 9.086], [10.216, 4.663, 5.411], [5.097, 2.682, 3.538], [8.284, 2.524, 6.124], [3.224, 7.898, 3.344], [6.492, 8.437, 4.502], [3.473, 8.905, 6.346], [5.53, 3.72, 5.81], [2.361, 2.62, 3.889], [5.905, 7.389, 9.65], [1.076, 9.981, 7.433], [0.93, 8.575, 2.137], [1.366, 9.931, 4.535], [7.597, 6.344, 2.692], [4.714, 0.563, 8.536], [2.826, 4.201, 6.104], [0.309, 2.165, 6.491]], "Sn": [[5.661, 3.91, 7.738], [6.616, 0.251, 7.698], [10.41, 4.51, 9.966], [7.356, 8.401, 2.632], [1.49, 6.781, 3.094], [4.424, 6.51, 2.307], [4.783, 7.695, 7.975], [1.474, 8.518, 5.982], [5.424, 1.098, 2.157], [2.999, 10.492, 7.791], [9.992, 9.214, 8.239], [2.941, 9.436, 1.981], [8.355, 10.286, 0.248], [7.625, 6.399, 9.028], [8.999, 5.494, 3.907], [8.919, 2.301, 2.571], [6.714, 2.407, 4.857], [3.84, 4.059, 4.387], [10.581, 10.156, 3.061], [1.687, 2.533, 1.922], [4.093, 1.744, 10.059], [2.026, 7.425, 9.665], [9.658, 3.589, 7.147]], "Zn": [[2.122, 2.682, 7.304], [9.985, 6.457, 6.554], [5.548, 9.111, 0.062], [0.339, 1.508, 9.634], [7.276, 4.989, 1.308], [7.469, 2.776, 9.973], [2.141, 5.497, 7.265], [10.101, 7.281, 0.705], [5.132, 9.676, 5.171], [2.745, 0.751, 4.554], [8.244, 8.74, 5.556], [6.296, 6.526, 5.271], [9.498, 0.91, 5.914], [0.578, 3.036, 4.703], [4.605, 5.194, 10.08]]}}, "structure_relaxed_by_dft": {"cubic_cell_side_angstrom": 10.623, "positions_angstrom": {"O": [[4.191, 10.533, 3.398], [4.068, 3.489, 8.909], [2.749, 5.172, 2.774], [6.874, 10.198, 9.562], [9.546, 0.627, 1.518], [1.316, 7.159, 7.649], [3.494, 6.181, 8.764], [0.756, 2.959, 0.217], [8.82, 5.756, 10.572], [8.435, 8.03, 8.488], [5.534, 8.03, 1.77], [6.704, 2.259, 8.21], [0.955, 5.954, 0.012], [7.238, 1.318, 3.234], [8.488, 10.289, 6.929], [5.29, 5.13, 1.155], [9.958, 1.184, 4.061], [9.623, 0.173, 9.413], [3.504, 2.479, 1.189], [5.888, 1.952, 0.366], [10.303, 6.156, 2.567], [3.054, 7.597, 0.817], [8.975, 9.066, 3.673], [0.839, 4.229, 8.163], [3.404, 8.847, 9.007], [4.15, 10.472, 0.698], [1.244, 6.761, 5.022], [5.945, 9.018, 7.059], [1.592, 0.471, 2.103], [8.288, 3.328, 0.984], [2.238, 1.302, 9.096], [8.981, 5.358, 7.871], [0.046, 3.339, 2.792], [5.814, 6.062, 7.16], [6.767, 10.175, 1.597], [10.058, 8.368, 6.305], [6.033, 0.725, 5.764], [6.566, 4.653, 9.352], [8.229, 6.572, 5.397], [3.078, 1.229, 6.363], [7.968, 3.771, 3.7], [4.964, 5.714, 4.093], [8.565, 8.432, 0.945], [0.366, 8.51, 9.883], [9.37, 2.923, 9.077], [10.196, 4.66, 5.413], [5.096, 2.68, 3.52], [8.279, 2.511, 6.107], [3.222, 7.883, 3.342], [6.469, 8.421, 4.479], [3.472, 8.86, 6.338], [5.52, 3.714, 5.787], [2.367, 2.613, 3.894], [5.895, 7.38, 9.62], [1.078, 9.967, 7.407], [0.925, 8.556, 2.118], [1.379, 9.899, 4.512], [7.581, 6.334, 2.689], [4.71, 0.551, 8.521], [2.832, 4.193, 6.1], [0.322, 2.165, 6.497]], "Sn": [[5.632, 3.911, 7.715], [6.605, 0.258, 7.673], [10.39, 4.495, 9.966], [7.337, 8.384, 2.618], [1.487, 6.764, 3.075], [4.409, 6.496, 2.29], [4.77, 7.681, 7.944], [1.47, 8.491, 5.964], [5.424, 1.107, 2.152], [2.992, 10.466, 7.783], [9.975, 9.199, 8.216], [2.941, 9.426, 1.986], [8.33, 10.27, 0.246], [7.608, 6.384, 9.029], [8.98, 5.486, 3.91], [8.918, 2.298, 2.571], [6.711, 2.403, 4.845], [3.837, 4.049, 4.377], [10.561, 10.135, 3.046], [1.698, 2.546, 1.93], [4.083, 1.733, 10.04], [2.021, 7.41, 9.65], [9.634, 3.579, 7.143]], "Zn": [[2.133, 2.685, 7.326], [9.945, 6.456, 6.562], [5.522, 9.096, 0.04], [0.333, 1.497, 9.633], [7.253, 4.958, 1.328], [7.454, 2.773, 9.947], [2.133, 5.486, 7.254], [10.082, 7.263, 0.714], [5.112, 9.653, 5.15], [2.746, 0.748, 4.561], [8.205, 8.733, 5.548], [6.276, 6.514, 5.248], [9.509, 0.9, 5.909], [0.595, 3.041, 4.712], [4.573, 5.167, 10.059]]}}, "run_times": ["r²SCAN response to a field in our DFT code, 4 runs (99 to 101 atoms): 25 to 32 s each on one H100."]}